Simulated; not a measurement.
{"formula": "NaCuSe2", "space_group": "Pnnm", "property": "Bader charges", "method": {"name": "r²SCAN, with Bader's analysis of the density", "program": "our DFT code", "known_error": "In our tests on over 100 crystals, our DFT code's and VASP's mean charges of an element differed by 0.01 e in the median, and by about 0.3 e at most, in perchlorates, where our DFT code's match a calculation with all the electrons."}, "notes": ["A Bader charge is not an oxidation state: in a salt it's usually smaller, and in an alloy it also counts how the atoms share the space.", "Our own script averages the atoms' charges, and gives any maximum of the density on a bond between two like atoms of a non-metal or metalloid to those atoms.", "The remaining notes are on the crystal's structure and ground state.", "r²SCAN puts Cu's and Ag's filled d levels too high, so such a compound's gap is typically 0.6 to 1.1 eV too narrow, and can close."], "values": {"mean_charges_e": {"Na": 0.85, "Cu": 0.5, "Se": -0.68}, "mean_basin_volumes_Å3": {"Na": 9.7, "Cu": 13.9, "Se": 33.4}}, "structure": {"cell": {"a": 6.753, "b": 7.559, "c": 3.543}, "sites": [["Na", "2a", 0, 0, 0], ["Cu", "2d", 0, 0.5, 0.5], ["Se", "4g", 0.168, 0.3634, 0]], "relaxed_in": "r²SCAN", "starting_structure": "a calculated one, made by putting other elements into a structure from the Materials Project or the Crystallography Open Database and relaxing it with the learned potential PET-OMat"}, "ground_state": {"method": "r²SCAN", "program": "our DFT code", "energy_above_hull_meV_per_atom": 11, "magnetic_order": "none"}, "run_times": {"this_property": ["Our DFT code, r²SCAN single point with Bader charges (8 atoms, 216 k-points): 49 s on 4 vCPUs (Intel Xeon)."]}}